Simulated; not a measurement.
{"material": "Fd-3m TiW(111) [bcc (111)] on Pbcn W₂C(010)", "family": "joints between two conductors", "design": {"substrate": "W2C", "film": "TiW", "fit": 1}, "method": "One abrupt interface between two stoichiometric slabs in vacuum, at 0 K, with the film strained to the substrate. Indices are on the axes of each space group's standard setting. Each crystal was relaxed beforehand in r²SCAN+rVV10 in VASP. The learned potential PET-MAD ranked its faces and endings, and with D3 chose the arrangement, and but for magnetic metals and some other magnets set the film's thinning and inner displacements and each slab's far face, which DFT holds as they are. r²SCAN+rVV10 in our DFT code (PAW, 480 eV, dipole correction) relaxed up to 6 Å on each side of the interface, and the same atoms of each slab alone, for up to three pairs of endings. The values are those of the pair with the highest work of separation less the cost of its two cuts, which is the potential's less what the bare slabs gain in DFT.", "check_against_measurements": {"summary": "The works were compared with published values for 30 pairs. The 6 pairs of solid elements, whose values rest on estimated surface energies, were 0.27 J/m² off (root mean square), but the 24 of a metal on a carbide, nitride or boride, mostly measured as liquid drops and then raised by 28% (the median by which the solid metals' calculated surface energies exceed their liquids' measured surface tensions), were 1.3 J/m² too high on average, and their differences hardly beat predicting none (1.15 against 1.26 J/m²). The work functions of 41 faces, nearly all of elements, were 0.31 eV off, and 0.11 eV too low on average. Works between other compounds, and the distance, are unchecked. About a fifth of the library was added after this comparison: most of its magnets, ordered alloys and semimetals, every crystal of over 24 atoms, and those with Pr, Nd or a noble gas.", "properties": {"work of separation": {"bar": "missed, with an error in a change of 1.18 J/m², against a bar of 0.45 and 1.44 for predicting no change", "least_change_taken_as_resolved": "1.45 J/m²"}, "contact potential": {"bar": "missed, with an error in a change of 0.41 eV, against a bar of 0.30 and 0.82 for predicting no change", "least_change_taken_as_resolved": "0.45 eV"}}}, "warnings": ["Under this face, TiW's ordered cell has planes with unlike shares of Ti and W, where a random alloy's are alike. So its bare levels and the values belong to this ordering and ending, and needn't be the alloy's.", "TiW is a small ordered cell, which stands for a crystal whose mixed atoms are usually disordered.", "Nothing tests how far the two crystals would react in time, or whether this interface could be grown. Other faces, endings or oxygen contents can give very different values."], "caution": "Some of these results are doubtful; see the notes after them.", "substrate": {"formula": "W2C", "space_group": "Pbcn", "lattice_lengths_A": [4.705, 6.063, 5.194], "face": "(010)", "cells_in_the_ending": 1, "outer_planes_before_relaxing": "W₂C, W₂C at 1.6 Å", "on_the_relaxed_bare_face": "each element's outermost atom lies at a depth of 0.0 Å for C and 0.3 Å for W", "bare_work_function_eV": 4.74}, "film": {"formula": "TiW", "space_group": "Fd-3m", "lattice_lengths_A": [6.341, 6.341, 6.341], "face": "(111)", "cells_in_the_ending": 1, "outer_planes_before_relaxing": "Ti, W at 0.9 Å, W at 1.8 Å, Ti at 2.7 Å", "on_the_relaxed_bare_face": "each element's outermost atom lies at a depth of 0.0 Å for Ti and 1.0 Å for W", "note": "The lattice lengths are the unstrained crystal's, and the bare levels the strained film's.", "bare_work_function_eV": 3.32}, "fit": "4 cells of TiW(111) on 3 of W₂C(010), with [10-1] along [100], in 73.3 Å² and 136 atoms; the film is strained by +4.9% and +0.3% in the plane and −2.7% along its normal", "values": {"work_of_separation_J_per_m2": 5.99, "shortest_distance_across_A": 2.03, "contact_potential_eV": -1.42}, "standard_errors": {"work_of_separation_J_per_m2": 0.02, "contact_potential_eV": 0.06}, "definitions": {"work_of_separation_J_per_m2": "The energy to part the interface into two relaxed slabs, with the film still strained.", "shortest_distance_across_A": "The shortest distance between an atom of the substrate and one of the film.", "contact_potential_eV": "The film's work function less the substrate's, on the bare faces that join.", "standard_errors": "Rough allowances for tied endings, a field in a slab, charge in r²SCAN's bands or a semimetal's gap on the k-mesh. They aren't statistical, and leave out the method's own error."}, "search": ["the learned potential PET-MAD, with D3's dispersion, relaxed 48 placings of 6 pairs of endings, and has a work of separation of 6.00 J/m² for this one", "W₂C ends, before relaxing and in one cell of its face, in W₂C, W₂C at 1.6 Å", "TiW ends, before relaxing and in one cell of its face, in Ti, W at 0.9 Å, W at 1.8 Å, Ti at 2.7 Å", "TiW's indices are on its ordered cell's axes, and its (111) is the (111) face of its parent bcc"], "other_endings": ["in the same DFT with TiW ending in Ti, Ti at 0.9 Å, W at 1.8 Å, W at 2.7 Å, which ranks 0.08 J/m² behind: contact potential −1.29 eV and work of separation 6.03 J/m², with a bare work function of 3.45 eV for TiW and Ti–C nearest across (its joined cell's furthest atom, of Ti, moved 2.62 Å; less sure, for a rearranged joined cell and a rearranged bare slab)", "in the same DFT with W₂C ending in W₂C, W₂C at 1.5 Å and TiW ending in Ti, Ti at 0.9 Å, W at 1.8 Å, W at 2.7 Å, which ranks 0.35 J/m² behind: contact potential −0.98 eV and work of separation 5.75 J/m², with a bare work function of 4.42 eV for W₂C, a bare work function of 3.45 eV for TiW and Ti–C nearest across (its joined cell's furthest atom, of Ti, moved 2.75 Å; less sure, for a rearranged joined cell and a rearranged bare slab)", "another pair of endings ties with the first, in this ranking or in the potential's alone, so its values could have come first"], "bonding": "shortest distance across 2.03 Å (Ti–C, the film's atom first); contacts within 1.17 times their covalent radii and 0.7 Å of both atoms' shortest: Ti–C 5.5 per nm² at 2.03–2.18 Å, W–C 2.7 per nm² at 2.04–2.18 Å, W–W 9.5 per nm² at 2.57–3.41 Å, Ti–W 4.1 per nm² at 2.70–2.96 Å", "structure": {"cell_A": [[4.705, 0.0, 0.0], [0.0, 15.582, 0.0], [0.0, 0.0, 38.4]], "symbols": "C W W W W C C W W W W C C W W W W C C W W W W C C W W W W C C W W W W C C W W W W C C W W W W C C W W W W C C W W W W C C W W W W C C W W W W C Ti W W Ti Ti W W Ti Ti W W Ti Ti W W Ti Ti W W Ti Ti W W Ti Ti W W Ti Ti W W Ti Ti W W Ti Ti W W Ti Ti W W Ti Ti W W Ti Ti W W Ti Ti W W Ti Ti W W Ti Ti W W Ti", "substrate_atoms": 72, "positions_from_the_learned_potential_A": [[2.35, 3.9, 6.58], [1.37, 2.19, 6.87], [3.34, 0.4, 6.87], [1.19, 4.77, 8.22], [3.51, 3.01, 8.22], [4.7, 1.29, 8.21], [4.7, 3.89, 9.73], [3.5, 0.43, 9.74], [1.2, 2.17, 9.74], [3.57, 3.02, 11.25], [1.14, 4.77, 11.25], [2.35, 1.3, 11.28], [2.38, 3.92, 12.76], [1.16, 2.21, 12.75], [3.57, 0.43, 12.74], [1.21, 4.79, 14.29], [3.57, 3.06, 14.28], [0.06, 1.32, 14.27], [0.08, 3.94, 15.8], [3.56, 0.4, 15.68], [1.32, 2.15, 15.78], [3.75, 2.87, 17.21], [1.38, 4.73, 17.29], [2.5, 1.21, 17.32], [2.35, 9.09, 6.58], [1.37, 7.39, 6.87], [3.34, 5.59, 6.87], [1.19, 9.97, 8.22], [3.51, 8.2, 8.22], [4.7, 6.49, 8.21], [4.7, 9.09, 9.73], [3.5, 5.62, 9.74], [1.2, 7.36, 9.74], [3.57, 8.21, 11.25], [1.14, 9.96, 11.25], [2.35, 6.49, 11.28], [2.33, 9.08, 12.76], [1.16, 7.34, 12.81], [3.57, 5.64, 12.81], [1.16, 9.94, 14.29], [3.52, 8.2, 14.27], [4.68, 6.48, 14.38], [4.68, 9.12, 15.78], [3.55, 5.67, 16.07], [1.14, 7.32, 15.92], [3.28, 8.39, 17.12], [1.0, 9.93, 17.39], [2.36, 6.54, 17.89], [2.35, 14.28, 6.58], [1.37, 12.58, 6.87], [3.34, 10.78, 6.87], [1.19, 15.16, 8.22], [3.51, 13.4, 8.22], [4.7, 11.68, 8.21], [4.7, 14.28, 9.73], [3.5, 10.81, 9.74], [1.2, 12.56, 9.74], [3.57, 13.41, 11.25], [1.14, 15.16, 11.25], [2.35, 11.69, 11.28], [2.35, 14.28, 12.71], [1.11, 12.55, 12.74], [3.55, 10.78, 12.74], [1.2, 15.14, 14.23], [3.47, 13.39, 14.23], [4.65, 11.65, 14.27], [4.67, 14.24, 15.74], [3.38, 10.87, 15.78], [1.09, 12.52, 15.77], [3.41, 13.34, 17.23], [1.3, 15.11, 17.12], [2.08, 11.7, 17.39], [2.21, 10.7, 31.82], [4.56, 9.4, 30.85], [2.21, 8.13, 30.19], [2.21, 10.74, 29.24], [4.56, 9.44, 28.32], [2.21, 8.15, 27.46], [2.21, 10.75, 26.57], [4.56, 9.45, 25.68], [2.21, 8.15, 24.78], [2.21, 10.75, 23.89], [4.61, 9.46, 22.99], [2.25, 8.13, 22.12], [2.31, 10.68, 21.25], [0.08, 9.41, 20.27], [2.41, 8.2, 19.55], [0.11, 6.86, 18.51], [4.56, 6.8, 31.82], [2.21, 5.51, 30.85], [4.56, 4.23, 30.19], [4.56, 6.84, 29.24], [2.21, 5.55, 28.32], [4.56, 4.25, 27.46], [4.56, 6.85, 26.57], [2.21, 5.56, 25.68], [4.56, 4.25, 24.78], [4.56, 6.85, 23.89], [2.15, 5.56, 22.97], [4.44, 4.28, 22.08], [4.56, 6.82, 21.19], [2.06, 5.57, 20.18], [4.19, 4.22, 19.41], [1.55, 2.48, 18.69], [2.21, 2.91, 31.82], [4.56, 1.61, 30.85], [2.21, 0.34, 30.19], [2.21, 2.95, 29.24], [4.56, 1.65, 28.32], [2.21, 0.36, 27.46], [2.21, 2.96, 26.57], [4.56, 1.66, 25.68], [2.21, 0.36, 24.78], [2.21, 2.96, 23.89], [4.49, 1.68, 23.06], [2.17, 0.37, 22.21], [2.01, 3.02, 21.28], [4.25, 1.8, 20.45], [1.8, 0.06, 19.72], [3.92, 0.06, 18.51], [4.56, 14.59, 31.82], [2.21, 13.3, 30.85], [4.56, 12.02, 30.19], [4.56, 14.63, 29.24], [2.21, 13.34, 28.32], [4.56, 12.04, 27.46], [4.56, 14.64, 26.57], [2.21, 13.35, 25.68], [4.56, 12.05, 24.78], [4.56, 14.65, 23.89], [2.28, 13.31, 23.0], [4.69, 12.01, 21.84], [4.62, 14.69, 21.21], [2.64, 13.3, 20.36], [0.74, 12.64, 18.84], [3.33, 10.9, 18.73]], "relaxed_positions_A": [[2.35, 3.9, 6.58], [1.37, 2.19, 6.87], [3.34, 0.4, 6.87], [1.19, 4.77, 8.22], [3.51, 3.01, 8.22], [4.7, 1.29, 8.21], [4.7, 3.89, 9.73], [3.5, 0.43, 9.74], [1.2, 2.17, 9.74], [3.57, 3.02, 11.25], [1.14, 4.77, 11.25], [2.35, 1.3, 11.28], [2.35, 3.92, 12.74], [1.15, 2.2, 12.73], [3.56, 0.41, 12.73], [1.22, 4.81, 14.32], [3.51, 3.06, 14.27], [0.01, 1.31, 14.23], [0.08, 3.96, 15.82], [3.49, 0.4, 15.64], [1.19, 2.18, 15.72], [3.49, 3.05, 17.16], [1.26, 4.68, 17.5], [2.36, 1.3, 17.18], [2.35, 9.09, 6.58], [1.37, 7.39, 6.87], [3.34, 5.59, 6.87], [1.19, 9.97, 8.22], [3.51, 8.2, 8.22], [4.7, 6.49, 8.21], [4.7, 9.09, 9.73], [3.5, 5.62, 9.74], [1.2, 7.36, 9.74], [3.57, 8.21, 11.25], [1.14, 9.96, 11.25], [2.35, 6.49, 11.28], [2.36, 9.07, 12.77], [1.16, 7.37, 12.79], [3.56, 5.64, 12.79], [1.17, 9.92, 14.32], [3.49, 8.24, 14.41], [4.73, 6.53, 14.35], [4.83, 9.18, 15.98], [3.51, 5.64, 15.81], [1.18, 7.38, 15.92], [3.48, 8.29, 17.36], [1.15, 9.73, 17.85], [2.3, 6.5, 17.41], [2.35, 14.28, 6.58], [1.37, 12.58, 6.87], [3.34, 10.78, 6.87], [1.19, 15.16, 8.22], [3.51, 13.4, 8.22], [4.7, 11.68, 8.21], [4.7, 14.28, 9.73], [3.5, 10.81, 9.74], [1.2, 12.56, 9.74], [3.57, 13.41, 11.25], [1.14, 15.16, 11.25], [2.35, 11.69, 11.28], [2.35, 14.27, 12.72], [1.13, 12.55, 12.75], [3.55, 10.79, 12.78], [1.19, 15.13, 14.24], [3.48, 13.37, 14.26], [4.68, 11.64, 14.33], [4.65, 14.24, 15.74], [3.48, 10.8, 15.88], [1.2, 12.55, 15.73], [3.45, 13.4, 17.26], [1.25, 15.13, 17.14], [2.25, 11.57, 17.37], [1.27, 9.93, 31.94], [3.63, 8.63, 30.98], [1.27, 7.36, 30.31], [1.27, 9.97, 29.37], [3.62, 8.67, 28.45], [1.27, 7.38, 27.58], [1.27, 9.98, 26.69], [3.62, 8.68, 25.8], [1.27, 7.38, 24.9], [1.27, 9.98, 24.02], [3.62, 8.67, 22.99], [1.27, 7.46, 22.11], [1.2, 9.88, 20.81], [-1.12, 8.57, 20.11], [1.3, 7.3, 19.18], [-0.93, 5.81, 18.64], [3.63, 6.03, 31.94], [1.27, 4.74, 30.98], [3.63, 3.46, 30.31], [3.62, 6.07, 29.37], [1.27, 4.78, 28.45], [3.62, 3.48, 27.58], [3.62, 6.08, 26.69], [1.27, 4.79, 25.8], [3.62, 3.48, 24.9], [3.62, 6.08, 24.02], [1.28, 4.84, 23.1], [3.65, 3.57, 22.3], [3.63, 6.17, 21.28], [1.31, 4.79, 20.42], [3.64, 3.42, 19.7], [1.25, 2.13, 18.73], [1.27, 2.14, 31.94], [3.63, 0.84, 30.98], [1.27, -0.43, 30.31], [1.27, 2.18, 29.37], [3.62, 0.88, 28.45], [1.27, -0.41, 27.58], [1.27, 2.19, 26.69], [3.62, 0.89, 25.8], [1.27, -0.41, 24.9], [1.27, 2.19, 24.02], [3.65, 0.88, 23.21], [1.33, -0.47, 22.3], [1.31, 2.24, 21.46], [3.67, 0.97, 20.74], [1.36, -0.51, 19.78], [3.72, 0.39, 18.42], [3.63, 13.82, 31.94], [1.27, 12.53, 30.98], [3.63, 11.25, 30.31], [3.62, 13.86, 29.37], [1.27, 12.57, 28.45], [3.62, 11.27, 27.58], [3.62, 13.87, 26.69], [1.27, 12.58, 25.8], [3.62, 11.28, 24.9], [3.62, 13.88, 24.02], [1.22, 12.55, 23.34], [3.62, 11.2, 22.06], [3.73, 13.83, 20.91], [1.39, 12.49, 20.93], [0.91, 12.59, 18.52], [3.52, 11.03, 19.07]], "largest_force_eV_per_A": 0.056}, "notes_on_the_results": {"warnings": ["The joined cell has rearranged, moving an atom of W in TiW by 2.6 Å, and another search could end elsewhere."]}, "run_times": ["structure search with the learned potential PET-MAD and D3 (136 atoms): 311 s on 16 vCPUs (AMD EPYC).", "r²SCAN+rVV10 relaxation of a slab in our DFT code, 8 runs (64 to 136 atoms): 56 to 2,929 s each on 16 vCPUs (AMD EPYC).", "r²SCAN+rVV10 single point of a slab in our DFT code, 7 runs (64 to 136 atoms): 48 to 379 s each on 16 vCPUs (AMD EPYC, Intel Xeon)."]}